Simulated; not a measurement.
{"step": "W(CH2)(CH3)5* → W(CH3)5* + CH2*", "face": "W(110)", "about": "Part of a network of reactions for the thermal atomic layer deposition of W on itself. The slab was cut from the crystal at rev-vdW-DF2's lattice (a = 3.172 Å), and is 6.7 Å thick, with its lowest 50% of atoms held. In rev-vdW-DF2's tests of this slab with Cl, CO and an adatom, a finer k-mesh than the energies' moved an energy of adsorption by up to 0.04 eV (2.1%), a wider cell (where the site was the same) by 0.010 eV (0.5%), and more held layers by 0.02 eV (0.8%), where the percentages are of those energies' mean size.", "method": "Plane-wave PAW DFT in our DFT code. rev-vdW-DF2 made the structures and vibrations, from starts that learned potentials proposed, and r²SCAN+rVV10, optB88-vdW and RPBE are single points on those structures. optB88-vdW is close kin to rev-vdW-DF2, so their agreement shows little, and RPBE has no dispersion, so it binds large fragments too weakly. A star marks what is adsorbed. Each fragment is alone in its cell on a clean face, where a film that grows is crowded and rough. Energies are electronic, with no zero-point energy unless they say so. The slab is W64, with its lowest 32 atoms held, in a cell of 1.14 nm² by 25 Å, with a dipole correction. Its k-mesh is 3×3 for structures and 3×3 for energies, which are extrapolated from a Gaussian smearing of 0.2 eV. Each energy had a search for lower electronic states. rev-vdW-DF2's also tested for a magnet, and the other methods have spin only where it found one. Wavenumbers are with the slab held still, so by the reduced mass the stretch of a bond to one of its atoms is too low, by up to about half where that atom is much the lighter. Reactants and products are each at their lowest found, and apart, from runs that aren't among those timed here. Atoms count as bonded within 1.22 times the sum of their covalent radii plus 0.1 Å, and hollows of different stacking aren't told apart.", "search": "The learned potential PET-MAD began 18 scans and 40 guesses with the bonds half made, and refined the lowest, which it also tried at 24 other places. Another learned potential climbed from 32 copies of the lowest tops. DFT tried 4 of the lowest paths, and a lower one may exist. Moves between sites and conformers are taken to be faster than the step. One calculator jumped between all these structures, which is the likely cause of any warning on its trajectory's energy.", "known_errors": ["Against 15 barriers of small molecules on Ru, Rh, Ir and NiAl, derived from measurements (three are those of functionals that match molecular beams, one of them RPBE), the mean absolute error was 0.41 eV (46% of the mean size) in rev-vdW-DF2, 0.50 (55%) in r²SCAN+rVV10, 0.35 (39%) in optB88-vdW and 0.16 (18%) in RPBE. On average rev-vdW-DF2 put the 7 from the gas 0.56 eV (77%) too low, the 5 splittings on the surface 0.29 eV (31%) too low and the 3 recombinations 0.28 eV (22%) too high. In rev-vdW-DF2, 29 differences between them of over 0.2 eV (0.87 on average) were 58% off, and 86% had the right sign. So rev-vdW-DF2 missed our pass mark (0.2 eV and 25%, with differences under 50% off and 85% right in sign). RPBE met it. Trends between faces are barely tested. No measured case had a halogen, a precursor or a large ligand, or was on Mo or a silicide.", "In all 26 whole reactions that were checked against tabulated enthalpies (of metal halides, carbonyls and RuO₄), all four methods put the way from the gaseous precursor to the film too far uphill, by a mean 1.6 to 1.9 eV a molecule (47% to 57% of the mean size). Their spread doesn't show this error, and how it's shared among the steps is unknown.", "A random 162 steps were searched again on PET-MAD alone, about three times as hard and from another seed. In rev-vdW-DF2 its top was over 0.1 eV lower (about 14% of a typical barrier) in 24, and that much higher in 11. Only 10 of the lower ones were converged saddles that lead to the products, and those were at most 0.5 eV lower.", "As a test of the program alone, VASP made r²SCAN+rVV10 single points on the same structures for 1099 steps of smaller fragments without spin. Its barriers differed from our DFT code's by a mean 0.004 eV (0.6% of their mean size), and by at most 0.03."], "outcome": "The top is a saddle that was converged on DFT's forces, with a negative curvature along its mode. DFT relaxations from its two sides gave the structures before and after it. Those could stop at 0.05 eV/Å, so either may be a shelf and no true minimum.", "top_above_the_reactants_eV": {"rev-vdW-DF2": 0.1, "r²SCAN+rVV10": 0.09, "optB88-vdW": 0.11, "RPBE": 0.1, "range": "0.02 eV, of values near zero (0.02 eV without RPBE)"}, "reaction_energy_eV": {"rev-vdW-DF2": -1.46, "r²SCAN+rVV10": -1.58, "optB88-vdW": -1.44, "RPBE": -1.55, "range": "0.14 eV, 9% of their mean size (0.14 eV without RPBE)", "signs": "agree"}, "rates": {"about": "By transition-state theory, at kT/h over the highest in free energy of the top and the two sides, with no tunnelling, diffusion or count of equivalent paths. Where two fragments meet, a constant is per site, and is to be multiplied by both coverages. The adsorbate's atoms vibrate harmonically on a rigid slab, with imaginary modes and those under 50 cm⁻¹ raised to that, which understates the entropy of what is loosely bound.", "°C": [200, 300, 400], "forward": {"rev-vdW-DF2_zero_point_change_to_the_top_eV": -0.05, "rev-vdW-DF2_prefactor_over_the_top_at_300_°C_per_s": "7.1e+12", "log10_rate_constant_per_s": {"rev-vdW-DF2": [12.3, 12.4, 12.5], "r²SCAN+rVV10": [12.3, 12.5, 12.6], "optB88-vdW": [12.1, 12.3, 12.4], "RPBE": [12.3, 12.4, 12.5], "range": [0.2, 0.2, 0.2], "range_without_RPBE": [0.2, 0.2, 0.2]}}, "backward": {"rev-vdW-DF2_zero_point_change_to_the_top_eV": 0.02, "rev-vdW-DF2_prefactor_over_the_top_at_300_°C_per_s": "5.9e+12", "log10_rate_constant_per_s": {"rev-vdW-DF2": [-4.0, -1.1, 1.0], "r²SCAN+rVV10": [-5.2, -2.1, 0.1], "optB88-vdW": [-3.9, -1.0, 1.1], "RPBE": [-5.0, -1.9, 0.3], "range": [1.3, 1.1, 1.0], "range_without_RPBE": [1.3, 1.1, 1.0]}}}, "in_rev-vdW-DF2": {"apart": {"W(CH2)(CH3)5*": "W to 3 W; C to 2 W (×2); H to 1 W (×2); C to 1 W; C to 3 W", "W(CH3)5*": "W to 4 W; C to 1 W (×2); H to 1 W (×3); C to 2 W (×2)", "CH2*": "C to 3 W; H to 1 W"}, "along_the_path": {"before": {"eV_against_the_top_on_the_structures_mesh": -0.11, "parting_W1–C2_Å": 2.27, "bonded": "W to 3 W; C to 2 W (×2); H to 1 W (×2); C to 1 W; C to 3 W"}, "top": {"eV_against_the_top_on_the_structures_mesh": 0.0, "parting_W1–C2_Å": 2.79, "bonded": "W to 4 W; C to 3 W (×2); H to 1 W (×4); C to 2 W; C to 1 W"}, "after": {"eV_against_the_top_on_the_structures_mesh": -0.25, "parting_W1–C2_Å": 3.61, "bonded": "W to 4 W; C to 3 W; H to 1 W (×3); C to 2 W (×2); C to 1 W"}}, "at_the_top": {"bonds_to_the_slab_Å": {"W1–W(s)": [2.59, 2.86, 2.88, 3.43], "C2–W(s)": [2.2, 2.2, 2.52], "H4–W(s)": [2.15], "C5–W(s)": [2.25, 2.55], "H6–W(s)": [2.09], "C17–W(s)": [2.26], "C21–W(s)": [2.35, 2.4, 2.52], "H23–W(s)": [2.12], "H24–W(s)": [2.15]}, "own_bonds_Å": {"W1–C5": 2.53, "C5–H6": 1.16, "W1–H7": 2.03, "C5–H7": 1.16, "W1–C9": 2.27, "W1–C13": 2.25, "W1–C17": 2.42, "W1–H18": 1.94, "C17–H18": 1.17, "W1–C21": 2.44, "W1–H22": 1.98, "C21–H22": 1.16, "C21–H23": 1.14, "C21–H24": 1.15}, "bader_charge_e": -1.83, "bader_charges_e": {"W1": 1.21, "C2": -0.81, "C5": -0.46, "C9": -0.33, "C13": -0.31, "C17": -0.49, "C21": -0.59}, "work_function_eV": {"clean": 5.02, "with_it": 4.31}, "d_band_centre_of_the_bonded_atoms_when_clean_eV": 0.0, "largest_move_of_a_slab_atom_Å": 0.1, "wavenumbers_cm-1": "93i 65 80 115 130 137 169 184 200 224 232 264 275 282 300 334 367 372 394 403 428 439 453 454 502 525 538 582 658 676 681 698 702 726 733 749 767 772 803 1148 1183 1204 1216 1258 1293 1305 1322 1345 1399 1401 1416 1419 1442 1477 1485 2263 2353 2354 2410 2444 2472 2616 2818 2910 2915 2915 2940 2978 2980 2986 2993 2997", "structure_Å": "W1 0.00 0.00 2.25; C2 1.91 1.94 1.61; H3 1.71 2.73 2.36; H4 2.75 1.32 2.07; C5 -0.96 -2.33 2.05; H6 -0.43 -3.35 2.08; H7 -0.32 -1.90 2.91; H8 -1.93 -2.48 2.55; C9 0.66 0.58 4.34; H10 1.72 0.88 4.38; H11 0.07 1.43 4.74; H12 0.51 -0.24 5.06; C13 -1.91 -0.03 3.43; H14 -2.81 -0.29 2.84; H15 -2.11 0.94 3.92; H16 -1.79 -0.77 4.24; C17 1.96 -1.41 2.22; H18 1.48 -0.87 3.15; H19 1.90 -2.46 2.57; H20 2.99 -1.04 2.41; C21 -0.90 2.22 1.80; H22 -0.53 1.82 2.82; H23 -2.03 2.18 1.98; H24 -0.64 3.31 2.07; W(s) 0.43 1.35 0.08; W(s) 1.37 -1.25 0.04; W(s) -2.30 1.32 0.07; W(s) -1.40 -1.28 0.10; W(s) 3.26 1.32 -0.02; W(s) 2.26 3.89 0.05; W(s) -0.46 -3.82 0.04; W(s) -0.53 3.95 0.01"}}, "run_times": ["a search for a fragment's poses with the learned potential PET-MAD (88 atoms): 680 s on 16 vCPUs (Intel Xeon).", "a search for a step's saddles with the learned potential PET-MAD (88 atoms): 1,803 s on 16 vCPUs (Intel Xeon).", "rev-vdW-DF2 search for a saddle and its ends in our DFT code, with the learned potential PET-MAD choosing the steps, 3 runs (88 atoms): 1,602 to 5,894 s each on 16 vCPUs (AMD EPYC).", "rev-vdW-DF2 relaxation of a slab in our DFT code (64 atoms): 78 s on 16 vCPUs (Intel Xeon).", "rev-vdW-DF2 single point on a slab in our DFT code, with a search for lower electronic states, 3 runs (64 to 88 atoms): 122 to 322 s each on 16 vCPUs (AMD EPYC, Intel Xeon).", "r²SCAN+rVV10 single point on a slab in our DFT code, with a search for lower electronic states, 2 runs (64 to 88 atoms): 151 to 186 s each on 16 vCPUs (AMD EPYC).", "optB88-vdW single point on a slab in our DFT code, with a search for lower electronic states, 2 runs (64 to 88 atoms): 45 to 81 s each on 16 vCPUs (AMD EPYC).", "RPBE single point on a slab in our DFT code, with a search for lower electronic states, 2 runs (64 to 88 atoms): 29 to 151 s each on 16 vCPUs (AMD EPYC, Intel Xeon).", "searches for saddles and their ends with a learned potential, and not DFT (88 atoms): 31 s on one shared H100.", "rev-vdW-DF2 relaxation of a held top in our DFT code, with the learned potential PET-MAD choosing the steps (88 atoms): 144 s on 16 vCPUs (AMD EPYC).", "rev-vdW-DF2 force constants of an adsorbate by finite differences in our DFT code, 4 runs (88 atoms): 1,041 to 4,107 s each on 16 vCPUs (AMD EPYC, Intel Xeon)."]}